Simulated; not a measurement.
{"formula": "Cu2MnSnSe3S", "space_group": "Cm", "property": "altermagnetism and spin splitting", "method": {"name": "r²SCAN", "program": "dft", "known_error": "Its classing of a given order agreed with a second analysis for all 137 antiferromagnets in our tests, so it is as sure as the calculated order and structure."}, "notes": ["These values belong to the calculated collinear order, which may well not be the real one, and another order would have others.", "In the calculated order, spins are opposed in half of the Mn–Mn pairs at 5.69 Å and in half at 6.92 Å. The real crystal's pattern can be another.", "The values leave out spin–orbit coupling.", "The remaining notes are on the crystal's structure and ground state.", "r²SCAN can choose the wrong magnetic order, or give one to a crystal that really has none."], "caution": "The crystal's structure or ground state is in some doubt; see the notes after the results.", "structure": {"cell": {"a": 8.043, "b": 8.057, "c": 6.906, "beta": 125.44}, "sites": [["Cu", "4b", 0, 0.2359, 0], ["Mn", "2a", 0.4776, 0, 0.4737], ["Sn", "2a", 0.9967, 0, 0.4867], ["Se", "2a", 0.604, 0, 0.211], ["Se", "4b", 0.1295, 0.2557, 0.7594], ["S", "2a", 0.1092, 0, 0.2205]], "relaxed_in": "r²SCAN", "starting_structure": "a calculated one from the Open Quantum Materials Database"}, "values": {"is_altermagnet": false, "largest_spin_moment_within_a_sphere_μB": 4.17}, "ground_state": {"method": "r²SCAN", "program": "dft", "energy_above_hull_meV_per_atom": 30, "magnetic_order": "antiferromagnetic"}, "notes_on_the_results": {"notes": ["It isn't an altermagnet, since a translation takes one spin's atoms to the other's, which makes the two spins' bands the same at every k-point. None of the orders that were searched is one.", "The remaining notes are on the crystal's structure and ground state.", "Calculated moments can open a gap as narrow as this crystal's in one that is really a metal, as r²SCAN's do in TaSe₂, though a real gap may also be wider."]}}